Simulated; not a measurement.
{"material": "amorphous Ge₄₂Se₃₉Te₁₉", "family": "selector and phase-change alloys", "design": {"base": "Ge", "second": "Te", "second_percent": 19, "third": "Se", "third_percent": 39, "fourth": null, "fourth_percent": 0}, "nominal_atomic_percent": {"Ge": 42.0, "Se": 39.0, "Te": 19.0}, "method": "One cell of this glass, which learned potentials quenched from the melt and DFT then relaxed. One cell's values scatter about the glass's. The melts were cooled under a load, which was chosen to bring six trial glasses near their measured densities. So fast a quench leaves more disorder than a real glass has, and the composition may really crystallise or unmix. VASP then calculated the cells in r²SCAN+rVV10 at one k-point, without spin. A cell counts as relaxed if no force is over 0.15 eV/Å. A learned potential proposes how the ions follow a strain or a field, and directions in which it slides are pinned. That can leave one cell's modulus a fifth too high. The moduli are Voigt's averages, an upper bound. Neighbours are counted within 0.4 Å of the sum of their covalent radii but not across four-membered rings, and their means are over the atoms. The mean bond length averages each kind of bond's median. The formation energy is from the elements' crystals and molecules, whose runs had their own cutoff and k-meshes, with no correction. The electrons' responses are plain r²SCAN's. The spectrum is of independent electrons on a finer mesh, with the empty bands raised by HSE06's shift. Tauc's line is fitted where α is 100,000 to 400,000 per cm. The index is at 1550 nm, from that spectrum alone. The index leaves out the defects' absorption, below the Tauc gap or under 0.25 eV in r²SCAN. A nearly gapless cell's index can be a fifth from the others'.", "check_against_measurements": {"summary": "Against measurements on chalcogenide films and glasses, this method's mean error, and its root-mean-square error in a change, were: density 3% low and 4% (32 cases, and 1 with no value); Young's modulus 14% low and 20% (32 cases); index 7% high and 11% (18 cases); dielectric constant κ 4% high and 24% (8 cases, and 2 with no value); Tauc gap 22% low and 29% (27 cases). Over amorphous materials of all sorts, they were 1% high and 2% for 50 bond lengths, and 1% high and 13% for 53 coordination numbers. Between like materials the Tauc gap did no better than predicting no change. There were too few cases to judge dielectric constant κ. No formation energy or thermal conductivity was compared.", "properties": {"density": {"bar": "met", "least_change_taken_as_resolved": "10%"}, "Young's modulus": {"bar": "missed, with an error in a change of 20%, against a bar of 13% and 44% for predicting no change", "least_change_taken_as_resolved": "22%"}, "refractive index": {"bar": "missed, with an error in a change of 11%, against a bar of 3.5% and 22% for predicting no change", "least_change_taken_as_resolved": "13%"}, "mean bond length": {"bar": "missed, with an error in a change of 2.7% among films, against a bar of 2% and 22% for predicting no change", "least_change_taken_as_resolved": "4%"}, "mean coordination number": {"bar": "missed, with an error in a change of 13% (15% among films), against a bar of 10% and 69% for predicting no change", "least_change_taken_as_resolved": "17%"}}, "failed": {"Tauc gap, between like materials": "an error in a change of 29%, against a bar of 9% and 24% for predicting no change"}}, "atoms_in_the_cell": {"Ge": 42, "Se": 39, "Te": 19}, "density_g_per_cm3": 4.759, "youngs_modulus_gpa": 20.566, "mean_coordination": 2.8, "mean_bond_length_angstrom": 2.5, "formation_energy_ev_per_atom": -0.086, "static_dielectric_constant": 17.959, "refractive_index": 3.494, "tauc_gap_ev": 0.896, "bulk_modulus_gpa": 17.796, "shear_modulus_gpa": 7.865, "electronic_dielectric_constant": 10.894, "hse06_gap_between_levels_at_gamma_ev": 0.792, "failures": [], "structure_from_the_learned_potential": {"cubic_cell_side_angstrom": 14.196, "positions_angstrom": {"Ge": [[5.945, 8.604, 11.467], [3.485, 10.65, 9.568], [11.288, 10.644, 11.562], [8.393, 6.545, 2.535], [9.933, 12.157, 6.397], [2.385, 4.95, 2.493], [12.208, 12.424, 1.881], [11.369, 1.308, 5.946], [10.025, 2.519, 9.309], [5.885, 0.151, 0.349], [0.114, 11.888, 8.197], [8.825, 11.601, 4.187], [13.49, 2.071, 1.977], [4.187, 2.815, 11.573], [10.82, 4.336, 13.356], [1.557, 5.804, 5.833], [6.869, 4.146, 13.959], [11.029, 7.888, 5.311], [0.619, 10.503, 11.561], [9.652, 9.04, 2.243], [3.42, 8.647, 13.593], [8.223, 6.371, 6.248], [6.253, 12.816, 7.873], [5.46, 5.249, 2.773], [0.144, 5.602, 1.467], [0.83, 2.602, 13.584], [2.551, 5.657, 8.053], [7.989, 2.433, 10.874], [3.59, 7.881, 8.505], [13.833, 2.42, 10.509], [8.733, 6.064, 11.284], [2.993, 12.544, 6.28], [10.187, 9.304, 8.725], [11.811, 13.362, 9.399], [6.459, 12.373, 4.808], [4.948, 13.459, 3.195], [12.484, 0.242, 3.304], [13.846, 3.428, 7.305], [0.56, 9.68, 0.918], [0.825, 8.831, 4.229], [6.056, 4.767, 8.318], [8.98, 11.894, 14.142]], "Se": [[11.753, 8.589, 10.548], [7.862, 3.964, 7.112], [4.025, 5.63, 0.864], [11.482, 1.166, 10.884], [2.769, 9.585, 1.665], [10.041, 0.143, 7.583], [6.713, 0.206, 6.025], [9.135, 6.254, 13.574], [13.135, 12.146, 11.917], [0.877, 3.571, 5.277], [8.096, 11.112, 7.456], [1.062, 11.253, 5.961], [13.377, 0.118, 5.502], [5.923, 8.756, 13.814], [8.01, 8.074, 10.355], [10.397, 6.99, 7.54], [6.792, 0.656, 2.495], [11.474, 10.68, 3.222], [9.864, 12.031, 10.322], [4.948, 2.316, 14.024], [8.712, 9.17, 4.661], [0.049, 8.701, 12.995], [2.633, 7.033, 4.093], [10.051, 9.905, 13.443], [4.149, 12.864, 1.027], [12.926, 1.541, 13.908], [6.783, 4.609, 10.826], [1.704, 2.26, 1.611], [10.329, 1.128, 3.824], [5.693, 6.963, 7.592], [0.646, 9.719, 9.337], [10.642, 13.502, 0.458], [4.933, 11.106, 6.278], [9.835, 5.718, 4.398], [0.205, 1.399, 8.345], [0.238, 12.019, 1.185], [6.296, 7.212, 3.713], [7.496, 4.12, 2.21], [11.547, 3.559, 6.68]], "Te": [[3.864, 3.396, 8.341], [7.591, 10.775, 1.798], [1.954, 1.136, 11.777], [8.848, 2.362, 13.405], [7.328, 13.216, 12.636], [3.012, 11.249, 12.19], [3.925, 7.035, 10.986], [10.891, 4.843, 10.526], [11.941, 10.588, 6.991], [4.057, 3.688, 4.231], [6.113, 10.874, 10.261], [5.843, 1.006, 10.365], [0.536, 5.141, 13.082], [0.193, 5.231, 9.141], [13.227, 7.933, 2.175], [13.838, 7.5, 6.251], [2.967, 0.299, 4.577], [12.32, 4.329, 2.485], [2.939, 13.241, 8.799]]}}, "structure_relaxed_by_dft": {"cubic_cell_side_angstrom": 14.398, "positions_angstrom": {"Ge": [[6.068, 8.8, 11.489], [3.539, 10.843, 9.638], [11.448, 10.836, 11.675], [8.452, 6.662, 2.694], [10.059, 12.203, 6.616], [2.433, 5.287, 2.608], [12.439, 12.534, 1.914], [11.555, 1.2, 5.996], [10.087, 2.598, 9.461], [6.047, 0.163, 0.319], [0.19, 12.076, 8.293], [9.025, 11.694, 4.284], [13.623, 2.041, 1.966], [4.194, 2.827, 11.8], [10.776, 4.529, 13.619], [1.55, 5.973, 6.03], [6.907, 4.273, 14.179], [11.172, 7.889, 5.37], [0.644, 10.692, 11.688], [9.965, 9.082, 2.357], [3.55, 8.89, 13.68], [8.313, 6.479, 6.478], [6.387, 13.019, 7.914], [5.493, 5.371, 2.848], [0.158, 5.613, 1.504], [0.844, 2.565, 13.818], [2.487, 5.702, 8.289], [8.02, 2.465, 11.076], [3.493, 7.989, 8.654], [14.09, 2.513, 10.592], [8.657, 6.108, 11.452], [3.096, 12.755, 6.36], [10.382, 9.344, 8.83], [12.029, 13.587, 9.558], [6.655, 12.551, 4.884], [5.185, 13.601, 3.186], [12.704, 0.17, 3.31], [14.001, 3.442, 7.364], [0.671, 9.74, 0.861], [0.762, 9.039, 4.277], [5.971, 4.82, 8.441], [9.157, 12.075, 14.341]], "Se": [[11.92, 8.74, 10.706], [7.848, 4.061, 7.291], [4.073, 5.791, 0.928], [11.689, 1.28, 10.958], [2.879, 9.679, 1.641], [10.225, 0.037, 7.648], [6.875, 0.219, 6.054], [9.004, 6.399, 13.766], [13.333, 12.311, 12.07], [0.809, 3.774, 5.339], [8.195, 11.173, 7.633], [1.224, 11.35, 6.109], [13.606, 0.101, 5.535], [6.057, 9.093, 13.841], [8.073, 8.07, 10.334], [10.608, 7.051, 7.665], [7.002, 0.635, 2.456], [11.682, 10.865, 3.342], [10.058, 12.29, 10.467], [5.024, 2.301, 14.246], [8.885, 9.283, 4.747], [0.085, 8.854, 13.11], [2.605, 7.229, 4.219], [10.184, 10.091, 13.541], [4.403, 12.981, 1.018], [13.039, 1.673, 14.069], [6.744, 4.631, 11.02], [1.613, 2.198, 1.662], [10.504, 0.969, 3.877], [5.513, 6.97, 7.606], [0.692, 9.901, 9.469], [10.862, 13.641, 0.502], [5.058, 11.336, 6.357], [9.858, 5.755, 4.573], [0.318, 1.463, 8.428], [0.284, 12.059, 1.238], [6.34, 7.301, 3.854], [7.536, 4.259, 2.275], [11.691, 3.463, 6.702]], "Te": [[3.774, 3.396, 8.521], [7.914, 10.823, 1.872], [1.919, 1.111, 11.946], [8.906, 2.481, 13.655], [7.506, 13.442, 12.816], [3.035, 11.482, 12.294], [4.047, 7.19, 11.123], [10.863, 4.894, 10.777], [12.142, 10.723, 7.067], [3.953, 3.821, 4.221], [6.227, 11.074, 10.266], [5.862, 1.002, 10.624], [0.722, 5.16, 13.366], [14.394, 5.347, 9.137], [13.522, 7.981, 2.145], [14.069, 7.725, 6.378], [3.098, 0.148, 4.503], [12.568, 4.359, 2.604], [3.025, 13.482, 8.89]]}}, "run_times": ["melt and quench on a learned NEP in LAMMPS, and an anneal on PET-MAD-S 1.6, 6 runs (100 atoms): 1,063 to 1,126 s each on 4 vCPUs (AMD EPYC).", "r²SCAN+rVV10 relaxation in VASP, 6 runs (100 atoms): 331 to 1,011 s each on 16 vCPUs (AMD EPYC, Intel Xeon).", "r²SCAN response to a field in VASP, 4 runs (100 atoms): 1,503 to 3,756 s each on 16 vCPUs (AMD EPYC, Intel Xeon).", "r²SCAN+rVV10 force constants in VASP, 4 runs (100 atoms): 411 to 1,056 s each on 16 vCPUs (AMD EPYC).", "r²SCAN+rVV10 elastic constants in VASP, 6 runs (100 atoms): 760 to 1,087 s each on 16 vCPUs (AMD EPYC, Intel Xeon).", "HSE06 levels in VASP, 4 runs (100 atoms): 165 to 716 s each on 16 vCPUs (AMD EPYC, Intel Xeon).", "r²SCAN optical spectrum in VASP, 4 runs (100 atoms): 365 to 842 s each on 16 vCPUs (AMD EPYC, Intel Xeon)."]}